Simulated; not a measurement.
{"material": "amorphous SiO₂/largely crystalline HfO₂ with an oxide layer of Eu", "family": "dipole layers between amorphous silica and largely crystalline hafnia", "design": {"dopant": "Eu", "codopant": null, "share": 50}, "added_cations_1e14_per_cm2": {"Eu": 7.26}, "method": "Learned potentials made this structure. NEP89 quenched the two films, and PET-MAD relaxed them, and then, with every mass set to 25 u, melted the middle of the stack at 5000 K, held it at 3200 K for 4.5 ps, cooled it to 1400 K in 9 ps and then to 100 K, and relaxed it. r²SCAN in VASP at 420 eV (PAW, Γ point, dipole correction) then relaxed it for up to 12 steps, towards 0.12 eV/Å. Atoms tagged 0 stayed where the potentials put them, and those tagged 2 moved as one body. A threshold shift is the vacuum step of a blank, which is the same stack with a layer of HfO₂, less this stack's. The learned potential is poor for open 4f shells, so it melted Y in place of Eu, and only the DFT relaxation tells the two apart. There Eu is trivalent, with its 4f electrons held in the core, so their levels are left out of the gap. Our DFT code has no PAW file of Eu, Gd or Yb with 4f in the core, so VASP calculated these cells. The undoped ones are our DFT code's.", "check_against_measurements": "This method missed its check: for six elements, differences between mean shifts were 0.32 V off, where 0.25 was allowed and predicting no change gives 0.44. That supports a large change's direction, and not its size. The other quantities are unchecked. No measured shift was compared for Eu.", "limits": "There is no silicon channel, gate metal or fixed charge, and the layer was put at the interface by hand. The potentials have no explicit long-range electrostatics. PET-MAD's energies favour large dipoles more than r²SCAN's do, so it probably exaggerates differences between layers. The slab's free faces can set its gap. The melt's height is fixed by an assumed volume for each oxide, which the added thickness mostly repeats.", "note": "This is one small glass. Its step scatters from glass to glass by 0.6 to 1.2 V, depending on the layer, so only the mean of many is a prediction. A state's shares are of its weight inside VASP's PAW spheres, and another division would give other shares.", "zero_of_the_shifts": "The blank only adds HfO₂ to HfO₂, which should shift nothing, yet its vacuum step lies 0.26 ± 0.05 V from that of the stack with no layer, for an unknown cause. So the zero of these shifts is unsure by about that much, and those from the blank were mostly more negative than the measured ones.", "threshold_shift_of_all_cells_V": {"mean": -0.406, "standard_error": 0.071, "cells": 128, "mean_from_the_stack_with_no_layer": -0.141}, "r2SCAN": {"vacuum_step_hafnia_less_silica_eV": -1.95, "slab_gap_eV": 3.897, "highest_filled_state_shares": {"O": 0.88, "Si": 0.01, "Hf": 0.0, "Eu": 0.1}, "lowest_empty_state_shares": {"O": 0.14, "Si": 0.0, "Hf": 0.86, "Eu": 0.0}, "threshold_shift_V": 0.999, "largest_force_left_eV_per_angstrom": 0.28, "dopants": {"Eu": {"effective_coordination_number": 4.98, "oxygen_bond_angstrom": 2.286, "share_of_its_oxygens_on_Si": 0.36, "share_of_its_oxygens_on_Hf": 0.7}}, "Si_O_Si_bridges": 42, "oxygens_on_one_Si": 12, "O_O_bonds": 0}, "structure_from_the_learned_potentials": {"cell_angstrom": [10.5, 10.5, 29.0], "elements": "O O O O Si O O Si O O O Si O O Si O O Si O O O O O O O O O O Si O Si O Si O O Si O Si O O O O Si O Si O O Si O O Si Si Si O O Si O O O O O Si Si O Si Si O Si Si Si O O O O O O O O O O Hf Hf Hf Hf Hf O Hf O O Hf Hf O O O O O O O O Hf O O O Hf Hf O Hf O O Hf Hf O Hf O O Hf O O O O O O Hf O O Hf Hf Hf O O Hf Hf Hf O Hf O O O O O O O O O Eu O O Eu O Eu O O Eu O Eu O Eu O O Eu Eu O O O", "tags": "01000010101100001000110010110110011101110110101010101000111111100011011021212121222121112212122222112212122111122221211112211211211122221111122111111111111111111111", "positions_angstrom": [[1.927, 1.31, 7.52], [10.418, 8.611, 9.613], [3.949, 4.829, 5.749], [0.362, 1.265, 5.399], [1.901, 1.433, 5.887], [4.692, 8.739, 5.265], [5.831, 7.048, 11.686], [2.369, 4.428, 5.879], [9.692, 10.01, 11.757], [0.579, 6.617, 7.323], [1.666, 7.644, 13.833], [6.834, 5.718, 11.528], [9.398, 4.539, 7.1], [5.057, 4.369, 7.95], [8.849, 8.543, 5.945], [2.846, 0.21, 5.373], [8.31, 4.695, 15.692], [0.757, 1.27, 8.637], [10.086, 7.746, 5.224], [2.122, 8.178, 5.744], [6.541, 2.426, 16.382], [8.376, 6.288, 11.791], [7.41, 8.107, 5.312], [7.438, 3.297, 8.325], [5.126, 3.155, 10.207], [5.612, 6.641, 6.559], [4.649, 7.942, 9.472], [1.607, 9.06, 11.702], [5.364, 5.053, 6.519], [10.212, 4.278, 11.339], [3.908, 2.944, 11.321], [6.166, 9.104, 7.383], [8.04, 3.655, 6.848], [2.415, 3.4, 10.743], [9.24, 6.331, 9.454], [9.014, 7.946, 9.105], [9.86, 1.13, 7.832], [0.927, 3.803, 10.299], [3.991, 1.297, 11.501], [0.798, 5.151, 9.401], [2.357, 2.89, 5.326], [9.121, 1.405, 16.186], [9.744, 5.831, 10.955], [6.804, 4.389, 6.038], [6.471, 9.028, 15.225], [1.598, 4.3, 7.335], [4.342, 9.238, 11.76], [5.981, 8.136, 6.075], [6.798, 0.128, 15.351], [1.528, 5.65, 5.124], [5.073, 0.144, 11.121], [9.491, 1.085, 6.245], [6.095, 3.937, 9.139], [8.904, 10.156, 5.793], [3.611, 9.394, 7.571], [0.962, 7.053, 5.806], [6.6, 4.626, 12.628], [1.124, 0.301, 9.862], [7.792, 8.492, 9.963], [0.372, 2.65, 9.372], [6.678, 5.188, 10.0], [7.546, 1.17, 16.418], [4.474, 7.729, 11.069], [8.875, 8.168, 7.519], [4.966, 9.235, 8.462], [0.256, 5.11, 7.838], [3.126, 6.972, 11.625], [1.667, 7.5, 12.214], [3.306, 9.262, 5.972], [0.376, 9.668, 10.751], [5.172, 10.463, 9.5], [8.444, 2.309, 6.025], [2.632, 6.546, 23.814], [4.392, 0.155, 18.135], [2.628, 1.297, 23.816], [6.107, 2.624, 19.929], [6.13, 8.986, 23.872], [7.501, 0.39, 17.907], [4.377, 1.336, 21.862], [8.184, 8.561, 18.984], [9.631, 5.175, 22.342], [4.38, 2.589, 23.446], [0.881, 7.838, 23.444], [7.805, 6.756, 19.779], [7.879, 7.839, 23.444], [0.403, 6.712, 11.67], [0.99, 6.602, 19.679], [4.317, 2.91, 18.173], [7.879, 1.339, 21.861], [0.88, 2.588, 23.445], [1.012, 1.414, 19.694], [2.631, 8.986, 23.876], [7.501, 8.216, 14.293], [0.882, 4.06, 22.056], [0.876, 1.337, 21.86], [2.631, 3.738, 23.874], [9.629, 6.543, 23.814], [7.877, 6.588, 21.859], [4.279, 5.564, 17.977], [2.572, 9.236, 18.444], [6.128, 6.545, 23.814], [9.63, 3.734, 23.867], [2.66, 0.083, 20.184], [2.633, 10.425, 22.347], [2.522, 3.97, 18.364], [6.13, 1.296, 23.816], [6.13, 5.175, 22.343], [9.765, 7.605, 16.286], [2.462, 8.246, 16.579], [1.113, 6.684, 15.889], [4.39, 1.53, 19.737], [7.88, 9.312, 22.056], [6.13, 10.425, 22.346], [9.631, 8.983, 23.867], [6.131, 3.737, 23.871], [7.802, 1.555, 19.715], [4.378, 6.586, 21.857], [2.725, 7.836, 19.913], [3.032, 5.945, 15.398], [2.677, 2.615, 19.957], [6.147, 5.391, 20.158], [4.38, 4.059, 22.057], [4.38, 7.837, 23.444], [9.624, 0.53, 20.018], [6.16, 0.125, 20.184], [7.881, 2.589, 23.445], [6.174, 9.276, 18.63], [7.953, 6.595, 16.067], [4.38, 9.31, 22.057], [2.63, 5.322, 20.145], [4.364, 6.97, 16.375], [4.393, 6.673, 19.73], [9.632, 10.424, 22.344], [0.884, 9.311, 22.058], [2.631, 5.174, 22.344], [7.88, 4.061, 22.055], [0.567, 4.91, 15.231], [0.617, 8.332, 18.772], [7.581, 5.991, 17.941], [1.257, 5.719, 17.819], [8.311, 3.019, 18.509], [9.63, 1.292, 23.817], [0.879, 6.586, 21.86], [4.454, 3.509, 15.355], [6.33, 4.067, 14.622], [4.876, 8.714, 14.98], [2.094, 3.074, 16.577], [2.586, 3.971, 14.517], [3.921, 3.659, 12.737], [6.295, 4.059, 18.247], [5.978, 6.048, 15.583], [9.634, 5.856, 20.148], [9.705, 9.554, 17.763], [2.954, 0.813, 14.704], [7.84, 9.002, 12.028], [0.589, 3.119, 18.72], [10.011, 3.45, 16.788], [6.466, 0.14, 11.878], [4.494, 8.126, 18.137], [4.05, 1.682, 16.318], [3.098, 9.513, 13.846], [1.165, 0.246, 18.027], [6.747, 8.413, 16.73], [6.029, 7.896, 20.068]]}, "structure_after_r2SCAN": {"cell_angstrom": [10.5, 10.5, 29.0], "elements": "O O O O Si O O Si O O O Si O O Si O O Si O O O O O O O O O O Si O Si O Si O O Si O Si O O O O Si O Si O O Si O O Si Si Si O O Si O O O O O Si Si O Si Si O Si Si Si O O O O O O O O O O Hf Hf Hf Hf Hf O Hf O O Hf Hf O O O O O O O O Hf O O O Hf Hf O Hf O O Hf Hf O Hf O O Hf O O O O O O Hf O O Hf Hf Hf O O Hf Hf Hf O Hf O O O O O O O O O Eu O O Eu O Eu O O Eu O Eu O Eu O O Eu Eu O O O", "tags": "01000010101100001000110010110110011101110110101010101000111111100011011021212121222121112212122222112212122111122221211112211211211122221111122111111111111111111111", "positions_angstrom": [[1.927, 1.31, 7.52], [10.468, 8.602, 9.601], [3.949, 4.829, 5.749], [0.362, 1.265, 5.399], [1.901, 1.433, 5.887], [4.692, 8.739, 5.265], [5.963, 7.034, 11.676], [2.369, 4.428, 5.879], [9.848, 10.094, 11.718], [0.579, 6.617, 7.323], [1.775, 7.673, 13.8], [6.978, 5.741, 11.391], [9.398, 4.539, 7.1], [5.057, 4.369, 7.95], [8.849, 8.543, 5.945], [2.846, 0.21, 5.373], [8.825, 4.764, 15.551], [0.757, 1.27, 8.637], [10.086, 7.746, 5.224], [2.122, 8.178, 5.744], [7.098, 2.436, 16.185], [8.513, 6.296, 11.701], [7.41, 8.107, 5.312], [7.438, 3.297, 8.325], [5.221, 3.093, 10.122], [5.612, 6.641, 6.559], [4.692, 7.94, 9.475], [1.74, 9.051, 11.614], [5.364, 5.053, 6.519], [10.336, 4.283, 11.388], [4.004, 2.912, 11.209], [6.166, 9.104, 7.383], [8.04, 3.655, 6.848], [2.495, 3.387, 10.694], [9.327, 6.32, 9.395], [9.067, 7.936, 9.086], [9.86, 1.13, 7.832], [0.991, 3.771, 10.313], [4.01, 1.281, 11.434], [0.811, 5.129, 9.415], [2.357, 2.89, 5.326], [9.688, 1.376, 16.023], [9.903, 5.83, 10.892], [6.804, 4.389, 6.038], [7.01, 9.058, 15.142], [1.598, 4.3, 7.335], [4.531, 9.23, 11.783], [5.981, 8.136, 6.075], [7.363, 0.152, 15.164], [1.528, 5.65, 5.124], [5.145, 0.175, 11.104], [9.491, 1.085, 6.245], [6.13, 3.96, 9.101], [8.904, 10.156, 5.793], [3.611, 9.394, 7.571], [0.962, 7.053, 5.806], [6.801, 4.522, 12.366], [1.211, 0.285, 9.805], [7.839, 8.484, 9.934], [0.379, 2.628, 9.411], [6.696, 5.281, 9.861], [8.105, 1.188, 16.237], [4.607, 7.727, 11.075], [8.875, 8.168, 7.519], [4.966, 9.235, 8.462], [0.256, 5.11, 7.838], [3.272, 6.975, 11.664], [1.799, 7.526, 12.178], [3.306, 9.262, 5.972], [0.498, 9.66, 10.71], [5.214, 10.459, 9.489], [8.444, 2.309, 6.025], [3.231, 6.596, 23.607], [4.993, 0.19, 17.987], [3.227, 1.347, 23.61], [6.7, 2.666, 19.722], [6.729, 9.037, 23.665], [8.027, 0.453, 17.739], [4.976, 1.387, 21.655], [8.757, 8.653, 18.873], [10.23, 5.225, 22.135], [4.979, 2.64, 23.239], [1.48, 7.889, 23.237], [8.39, 6.839, 19.596], [8.478, 7.89, 23.237], [0.554, 6.717, 11.622], [1.582, 6.673, 19.491], [4.864, 2.962, 18.016], [8.478, 1.389, 21.654], [1.479, 2.639, 23.238], [1.61, 1.466, 19.516], [3.23, 9.037, 23.669], [7.983, 8.188, 14.198], [1.481, 4.111, 21.849], [1.475, 1.388, 21.653], [3.23, 3.788, 23.667], [10.228, 6.594, 23.607], [8.476, 6.639, 21.652], [4.797, 5.613, 17.797], [3.152, 9.298, 18.274], [6.727, 6.596, 23.607], [10.229, 3.785, 23.66], [3.252, 0.119, 19.996], [3.232, 10.475, 22.14], [3.094, 4.021, 18.236], [6.729, 1.347, 23.61], [6.729, 5.226, 22.136], [10.278, 7.662, 16.156], [2.993, 8.414, 16.322], [1.597, 6.767, 15.739], [4.985, 1.587, 19.556], [8.479, 9.362, 21.849], [6.729, 10.476, 22.139], [10.23, 9.034, 23.66], [6.73, 3.787, 23.664], [8.381, 1.594, 19.528], [4.977, 6.637, 21.65], [3.322, 7.88, 19.72], [3.516, 6.107, 15.17], [3.271, 2.649, 19.803], [6.73, 5.457, 19.969], [4.979, 4.11, 21.85], [4.979, 7.888, 23.237], [10.218, 0.601, 19.809], [6.753, 0.181, 20.014], [8.48, 2.64, 23.238], [6.732, 9.327, 18.472], [8.494, 6.661, 15.893], [4.979, 9.36, 21.85], [3.217, 5.375, 19.972], [4.883, 6.981, 16.215], [4.978, 6.721, 19.541], [10.231, 10.475, 22.137], [1.483, 9.362, 21.851], [3.23, 5.225, 22.137], [8.479, 4.112, 21.848], [1.025, 5.026, 15.111], [1.235, 8.392, 18.573], [8.144, 6.101, 17.772], [1.865, 5.791, 17.663], [8.909, 3.036, 18.316], [10.229, 1.343, 23.61], [1.478, 6.636, 21.653], [4.986, 3.627, 15.212], [6.901, 4.092, 14.424], [5.417, 8.767, 14.943], [2.61, 3.146, 16.471], [3.025, 4.048, 14.376], [4.158, 3.707, 12.561], [6.879, 4.121, 17.995], [6.514, 6.125, 15.457], [10.223, 5.943, 19.951], [10.264, 9.631, 17.533], [3.351, 0.89, 14.578], [7.953, 9.12, 11.977], [1.171, 3.191, 18.629], [10.591, 3.466, 16.642], [6.546, 0.305, 11.844], [5.054, 8.17, 17.933], [4.604, 1.719, 16.13], [3.418, 9.421, 14.021], [1.793, 0.334, 17.844], [7.383, 8.504, 16.632], [6.59, 7.946, 19.88]]}, "run_times": ["melt and quench of 2 cells with the learned potential PET-MAD, 64 runs (164 atoms): 2,331 to 5,099 s each on 4 vCPUs (AMD EPYC, Intel Xeon).", "r²SCAN relaxation in VASP, 128 runs (164 atoms): 930 to 4,250 s each on 16 vCPUs (AMD EPYC, Intel Xeon).", "HSE06 single point in VASP, 4 runs (164 atoms): 1,273 to 1,551 s each on 16 vCPUs (AMD EPYC)."]}